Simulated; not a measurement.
{"formula": "MgHfSb", "space_group": "P4/nmm", "property": "optical response and colour of a metal", "method": {"name": "r²SCAN", "program": "dft", "known_error": "In our tests on 21 metals, its reflectance near 633 nm missed the measured one by 4 percentage points in the median, but by 19 to 28 in copper, TiN and AuAl₂, and in an earlier test by 38 in VN."}, "notes": ["The spectrum is that of independent particles, without local fields or spin–orbit coupling. The free electrons' damping isn't calculated, but taken as 0.1 eV. The transitions between bands are smeared by 0.1 eV, and their lifetimes, which would smooth peaks and dips, are left out.", "A reflectance is a flat surface's at normal incidence, and the colour is that of its mirror reflection in daylight. They and ε are means over polarisations. The film is free-standing and has that mean ε, and the sunlight is AM1.5G. The sphere is far smaller than the wavelength, and a value for a range is a mean over photon energy.", "The lowest plasmon is taken as the first energy at which ε₁ rises through zero with an ε₂ under 2, or under 5 if that zero is sharp. The strongest peak of energy loss can lie far higher. Over 8 eV ε₁ often grazes zero, so the plasmon can be many eV wide, and another zero could have counted. Its energy hasn't been tested against measurement."], "structure": {"origin_choice": 2, "cell": {"a": 4.293, "c": 7.395}, "sites": [["Mg", "2c", 0.25, 0.25, 0.3206], ["Hf", "2a", 0.75, 0.25, 0], ["Sb", "2c", 0.25, 0.25, 0.7116]], "relaxed_in": "r²SCAN", "starting_structure": "a calculated one from the Open Quantum Materials Database"}, "values": {"unscreened_plasma_energy_of_free_electrons_eV": 3.18, "least_unscreened_plasma_energy_over_polarisations_eV": 1.08, "polarisation_of_plasmon_and_onset": "across c", "lowest_plasmon_eV": 16.56, "interband_onset_eV": null, "reflectance_percent": {"450 nm": 49, "550 nm": 46, "633 nm": 45, "650 nm": 45}, "permittivity_at_633_nm": {"ε1": 18, "ε2": 15}, "interband_ε2": {"0.5 eV": 2.4, "0.75 eV": 3.2, "1 eV": 3.3, "1.25 eV": 3.8, "1.5 eV": 6.0, "2 eV": 15, "3 eV": 21, "5 eV": 12}, "colour_CIELAB": {"L*": 73, "a*": 0, "b*": -3, "C*": 3}, "sunlight_absorbed_by_an_opaque_piece_percent": 57, "daylight_through_a_10_nm_film_percent": 24, "width_of_hyperbolic_range_eV": 0.41, "absorption_of_a_small_sphere_in_water_um2_per_um3": {"400 to 700 nm": 7.5, "700 to 1350 nm": 2.7}, "mean_interband_ε2_from_800_to_2500_nm": 3.7}, "ground_state": {"method": "r²SCAN", "program": "dft", "energy_above_hull_meV_per_atom": 0, "magnetic_order": "none"}, "notes_on_the_results": {"notes": ["The free electrons' plasma energy is 3.18 eV (3.8 across c and 1.1 along c). The plasmon is given for light polarised across c, where the crystal conducts best. That polarisation's ε₁ first rises through zero at 0.86 eV, but with an ε₂ of 6.5 that is too damped to count as a plasmon. The lowest zero that is sharp, or has little loss, is the plasmon at 16.56 eV.", "Up to 8 eV, the mean ε₂ of the transitions between bands has a local peak of 22 at 3.0 eV. For light polarised across c, the ε₂ of the transitions between bands is already over 1 at 0.3 eV, the lowest energy that is looked at, so no onset is given. A clear window, in which it stays under 1 just above the plasmon, is looked for only where the plasmon lies under 5 eV.", "Between 0.5 and 5 eV, a small sphere of it in water absorbs with its most prominent peak at 0.81 eV, where its cross-section for each volume is 8.4 μm² per μm³ and ε is −2.3 + 6.8i for the polarisation that absorbs most. By 5 eV that cross-section has risen further, to 46. The sphere's plasmon needs ε₁ near −3.5 and a small ε₂.", "From 0.31 eV to 0.72 eV the crystal is hyperbolic: ε₁ is negative for one polarisation and positive for another, and in both larger in size than ε₂. The loss matters least at 0.42 eV, where ε is −59 + 21i across c and 10 + 2.9i along c. Its lower end is set by the positive ε₁, and just beyond it ε is 4.6 + 5.2i along c. Its upper end is set by the negative ε₁, and just beyond it ε is −7.0 + 7.5i across c."]}, "run_times": {"this_property": ["r²SCAN single point with independent-particle optics (6 atoms, 392 k-points, 49 empty bands): 11 min on 4 vCPUs (AMD EPYC)."]}}